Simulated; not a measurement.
{"formula": "HfZrTiNi2Pd2As4", "space_group": "Pm", "property": "plasma frequency and Fermi velocity", "method": {"name": "r²SCAN", "program": "The DFT code and BoltzTraP2 26.3.1", "known_error": "In our tests on 28 metals, its plasma frequencies missed the measured ones by 13% in the median and were mostly too high, most of all in the magnets Fe and FeSn, at 1.7 and 2.6 times the measured."}, "notes": ["BoltzTraP2 interpolated the bands from 819 irreducible k-points. The sums over the Fermi surface are at 300 K, without spin–orbit coupling. The plasma frequency is Drude's, unscreened. All electrons are taken to have one mean free path λ, which isn't calculated. Correlations that make electrons heavier are left out."], "caution": "Some of these results are doubtful; see the notes after them.", "structure": {"cell": {"a": 6.413, "b": 3.801, "c": 7.486, "beta": 91.33}, "sites": [["Hf", "1a", 0, 0, 0], ["Zr", "1b", 0.0735, 0.5, 0.3805], ["Ti", "1a", 0.5042, 0, 0.8843], ["Ni", "1b", 0.1666, 0.5, 0.7526], ["Ni", "1b", 0.6865, 0.5, 0.1293], ["Pd", "1a", 0.3888, 0, 0.2675], ["Pd", "1a", 0.8994, 0, 0.6287], ["As", "1a", 0.3064, 0, 0.5939], ["As", "1a", 0.777, 0, 0.3044], ["As", "1b", 0.2997, 0.5, 0.0526], ["As", "1b", 0.7663, 0.5, 0.8176]], "relaxed_in": "r²SCAN", "starting_structure": "a calculated one from the Open Quantum Materials Database"}, "values": {"plasma_frequency_eV": 0.86, "rms_fermi_velocity_1e5_m_per_s": 2.33, "resistivity_times_mean_free_path_1e-16_ohm_m2": 163, "lowest_plasma_frequency_eV": 0.68, "highest_plasma_frequency_eV": 1.04, "resistivity_times_mean_free_path_along_best_axis_1e-16_ohm_m2": 110, "resistivity_times_mean_free_path_along_worst_axis_1e-16_ohm_m2": 254}, "ground_state": {"method": "r²SCAN", "program": "dft", "energy_above_hull_meV_per_atom": 21, "magnetic_order": "none"}, "notes_on_the_results": {"notes": ["The plasma frequency is 1.04 eV along b, 0.83 at 22° from [101] and 0.68 at 13° from [10−1], with a root mean square of 0.86. On their own k-mesh, these sums have 0.087 states per eV and atom at the Fermi level.", "The resistivity times λ is 110 × 10⁻¹⁶ Ω m² along b, 187 at 22° from the normal to the bc plane and 254 at 18° from [10−1], with a harmonic mean of 163.", "In this method it has few carriers, whose number rests on a slight overlap of the bands, so these figures are only rough."]}, "run_times": {"this_property": ["r²SCAN single point with band energies, 5 runs (11 atoms, 240 k-points): from 27 s (bands at 120 k-points) to 85 s (bands at 819 k-points) on 16 vCPUs (Intel Xeon), summing to 5.1 min.", "BoltzTraP2, band interpolation and Boltzmann transport, 3 runs (11 atoms, 4 bands): from 4 s (120 irreducible k-points) to 7 s (819 irreducible k-points) on 4 vCPUs (AMD EPYC), summing to 15 s.", "Together these used 83 vCPU-minutes."]}}